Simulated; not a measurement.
{"material": "amorphous Si₉₀Sr₁₀ oxide", "nominal_atomic_percent": {"O": 65.52, "Si": 31.03, "Sr": 3.45}, "how_its_cells_were_made": "The learned potential PET-MAD-S 1.6 cooled 6 melts of about 100 atoms (starting temperature 4200 to 4500 K) at 91 to 99 K/ps, with its pressure corrected to DFT's, to 45% of their starting temperature, and then to 300 K in a few ps. VASP, in r²SCAN+rVV10 without spin, then relaxed each glass's atoms and volume at 0 K. Springs kept the hot anions from pairing. So fast a quench leaves more disorder than a real glass has, and the composition may really crystallise or unmix.", "cell": "Number 3 of 6. One cell's values scatter about the glass's.", "atoms_in_the_cell": {"O": 65, "Si": 31, "Sr": 3}, "structure": {"method": "A learned potential's quench, last relaxed in r²SCAN+rVV10 by our DFT code.", "cubic_cell_side_angstrom": 11.203, "positions_angstrom": {"O": [[10.84, 9.79, 0.04], [5.24, 5.4, 8.8], [9.45, 6.83, 8.58], [10.65, 4.92, 9.79], [1.22, 0.08, 9.23], [2.3, 7.79, 2.91], [7.29, 0.36, 2.0], [10.84, 4.65, 5.57], [6.11, 7.53, 1.87], [5.41, 5.53, 0.35], [9.91, 7.28, 11.06], [5.44, 5.48, 5.92], [7.54, 5.22, 7.55], [9.34, 4.93, 3.42], [2.69, 1.48, 10.95], [9.88, 0.09, 1.94], [9.66, 0.28, 6.45], [3.12, 6.07, 10.2], [9.62, 9.35, 4.95], [4.77, 7.88, 4.03], [10.72, 9.42, 7.41], [4.04, 3.66, 10.44], [8.02, 3.02, 1.87], [4.5, 3.37, 4.66], [0.7, 10.8, 5.28], [0.64, 4.13, 3.17], [4.96, 1.22, 6.22], [7.25, 9.39, 6.27], [6.97, 7.65, 8.13], [0.03, 1.11, 0.02], [8.56, 9.26, 1.11], [1.42, 10.89, 1.82], [2.29, 0.81, 7.03], [5.32, 11.1, 11.09], [10.29, 4.26, 1.11], [3.78, 10.84, 8.95], [10.54, 3.29, 7.68], [3.41, 5.72, 4.24], [7.51, 8.02, 4.02], [5.94, 9.93, 3.28], [5.73, 3.37, 7.35], [9.2, 2.59, 5.47], [5.68, 1.36, 8.92], [0.63, 2.22, 5.6], [2.24, 9.42, 7.54], [1.0, 2.72, 9.47], [1.82, 3.68, 0.82], [5.74, 5.22, 3.12], [7.71, 0.49, 4.6], [2.99, 6.97, 7.82], [0.22, 6.58, 3.95], [7.83, 5.56, 1.42], [8.67, 7.16, 6.15], [4.77, 8.7, 6.97], [4.22, 2.43, 1.55], [7.46, 1.4, 7.06], [8.33, 0.36, 10.87], [10.9, 8.27, 2.1], [5.32, 1.1, 3.64], [2.67, 8.01, 5.46], [0.8, 7.12, 9.44], [6.26, 10.07, 8.68], [2.87, 1.18, 4.57], [0.98, 6.06, 1.44], [1.54, 4.9, 8.27]], "Si": [[3.26, 7.33, 4.14], [10.6, 3.14, 6.07], [8.48, 1.19, 5.83], [8.51, 10.93, 1.11], [5.94, 4.94, 7.4], [2.4, 10.88, 8.17], [3.2, 8.29, 6.95], [10.01, 8.58, 0.79], [5.94, 1.81, 7.39], [8.3, 8.5, 5.34], [8.85, 4.35, 1.95], [5.27, 11.08, 9.52], [10.82, 5.08, 4.04], [4.39, 1.77, 4.8], [8.19, 6.7, 7.62], [0.63, 4.47, 1.57], [2.1, 6.28, 8.95], [4.82, 4.94, 4.47], [6.64, 0.18, 3.45], [0.06, 11.06, 1.1], [6.27, 8.97, 7.5], [6.12, 8.32, 3.28], [3.21, 2.89, 0.44], [10.57, 10.15, 6.03], [10.51, 6.55, 9.75], [1.26, 1.36, 10.24], [0.31, 3.98, 8.79], [6.28, 5.91, 1.7], [1.59, 0.92, 5.57], [4.49, 5.21, 10.25], [0.81, 7.21, 2.58]], "Sr": [[6.52, 2.13, 0.33], [3.71, 11.2, 1.74], [9.8, 10.83, 9.08]]}}, "density": {"method": "The volume that VASP's r²SCAN+rVV10 gave after the learned potential's quench.", "known_error": "It was 4% from the measured density (root mean square) in 45 oxide glasses and dense films.", "g_per_cm3": 2.57}, "thermal_conductivity": {"method": "Calculated by the harmonic theory of Allen and Feldman, in r²SCAN+rVV10 without spin, by our plane-wave PAW DFT code. That relaxed the cell's atoms again at its volume, to 0.003 eV/Å, and found its force constants by perturbation theory, at 500 eV and Γ. They were interpolated to 4×4×4 wavevectors, with the long-ranged forces of the Born charges. A mode's diffusivity sums its couplings to the others by the heat flux, and we gave that sum's delta function a Gaussian's standard deviation of 1.5 meV, which is four spacings of the lower half of the modes. The modes have Bose–Einstein statistics, and the structure is frozen at every temperature. Anharmonicity, the long free paths of sound waves, any electrons' heat and a film's interfaces are left out.", "known_error": "It usually reads low, and it failed its check on films. For about 55 bulk oxide glasses at room temperature, it gave a median 0.8 of the measured value, and 0.65 to 1.1 for eight in ten. About a quarter of those were measured as diffusivities, which we multiplied by our own heat capacities. For 19 oxide and nitride films the median was 0.8 too, but that range was 0.5 to 1.6, and it predicted the changes between one laboratory's films no better than assuming none. In–Zn and In–Ga–Zn oxides read 0.45 to 0.75, and no oxide of Hf or Zr could be checked. Other temperatures are nearly unchecked, and the cold values can be much lower still, as Si₃N₄'s was at 100 K.", "at_300_k_w_per_m_k": 0.857, "along_x_y_and_z_at_300_k_w_per_m_k": [0.962, 0.824, 0.785], "by_temperature_w_per_m_k": {"100 K": 0.43, "150 K": 0.592, "200 K": 0.707, "250 K": 0.792, "300 K": 0.857, "400 K": 0.947, "500 K": 1.0, "600 K": 1.04}}, "dielectric_response": {"method": "Perturbation theory in r²SCAN+rVV10 by our DFT code, on a shifted 2×2×2 mesh, with the ions' part from the harmonic modes at Γ. One soft mode can dominate that part in a cell.", "known_error": "These weren't themselves checked against measurements. In 356 oxide cells both constants were a median 2% above those of a method in VASP, whose static constant erred by about 25% against measured oxides. That one was 1.6 to 1.8 times too high for five of nine films with much La or Zr, and only 0.4 to 0.6 of the four highest measured constants, those of Nb₂O₅, SrTa₂O₆, LaLuO₃ and a bismuth borate.", "electronic_dielectric_constant": 2.3, "static_dielectric_constant": 4.69, "mean_born_charges_e": {"O": -1.64, "Si": 3.21, "Sr": 2.41}}, "run_times": ["r²SCAN+rVV10 relaxation, perturbation theory with a field and Allen–Feldman sums in our DFT code (99 atoms): 348 s on 16 vCPUs (AMD EPYC)."]}